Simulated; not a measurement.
{"formula": "Pr2Ni12P7", "space_group": "P-6", "property": "plasma frequency and Fermi velocity", "method": {"name": "r²SCAN", "program": "Our DFT code and BoltzTraP2 26.3.1", "known_error": "In our tests on 28 metals, its plasma frequencies missed the measured ones by 13% in the median and were mostly too high, most of all in the magnets Fe and FeSn, at 1.7 and 2.6 times the measured."}, "notes": ["BoltzTraP2 interpolated the bands from 234 irreducible k-points. The sums over the Fermi surface are at 300 K, without spin–orbit coupling. The plasma frequency is Drude's, unscreened. All electrons are taken to have one mean free path λ, which isn't calculated. Correlations that make electrons heavier are left out.", "The remaining notes are on the crystal's structure and ground state.", "Pr is calculated as trivalent, with its 4f electrons held in the core, so their moment and levels are left out. Its PAW file is pslibrary's, regenerated with an added f projector that was set by agreement with VASP."], "structure": {"cell": {"a": 9.053, "c": 3.747}, "sites": [["Pr", "1a", 0, 0, 0], ["Pr", "1d", "1/3", "2/3", 0.5], ["Ni", "3j", 0.0963, 0.3931, 0], ["Ni", "3j", 0.3958, 0.2103, 0], ["Ni", "3k", 0.0447, 0.759, 0.5], ["Ni", "3k", 0.552, 0.1268, 0.5], ["P", "1e", "2/3", "1/3", 0], ["P", "3j", 0.0693, 0.6323, 0], ["P", "3k", 0.2705, 0.0368, 0.5]], "relaxed_in": "r²SCAN", "starting_structure": "a calculated one from the Materials Project"}, "values": {"plasma_frequency_eV": 2.06, "rms_fermi_velocity_1e5_m_per_s": 2.22, "resistivity_times_mean_free_path_1e-16_ohm_m2": 28.4, "lowest_plasma_frequency_eV": 1.39, "highest_plasma_frequency_eV": 2.98, "resistivity_times_mean_free_path_along_best_axis_1e-16_ohm_m2": 14.3, "resistivity_times_mean_free_path_along_worst_axis_1e-16_ohm_m2": 56.4}, "ground_state": {"method": "r²SCAN", "program": "our DFT code", "energy_above_hull_meV_per_atom": 37, "magnetic_order_without_4f_moments": "none"}, "notes_on_the_results": {"notes": ["The plasma frequency is 1.39 eV in the ab plane and 2.98 along c, with a root mean square of 2.06. On their own k-mesh, these sums have 0.42 states per eV and atom at the Fermi level.", "The resistivity times λ is 56.4 × 10⁻¹⁶ Ω m² in the ab plane and 14.3 along c, with a harmonic mean of 28.4."]}, "run_times": {"this_property": ["Our DFT code, r²SCAN single point with band energies, 5 runs (21 atoms, 275 k-points): from 17 s (bands at 35 k-points) to 79 s (bands at 320 k-points) on 16 vCPUs (AMD EPYC), summing to 4.3 min.", "BoltzTraP2, band interpolation and Boltzmann transport, 3 runs (21 atoms, 8 bands): from 3 s (35 irreducible k-points) to 4 s (234 irreducible k-points) on 4 vCPUs (AMD EPYC), summing to 10 s.", "Together these used 69 vCPU-minutes."]}}